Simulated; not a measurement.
{"formula": "Li4PbRhO6", "space_group": "C2", "property": "refractive index and optical absorption", "method": {"name": "r²SCAN by independent particles, moved to HSE06's gap, without excitons, local fields, phonons or spin–orbit coupling", "program": "dft", "known_error": "Our tests don't cover a spectrum that fails its checks."}, "notes": ["Coordinates of k are in the reciprocal axes of the conventional cell.", "The remaining notes are on the crystal's structure and ground state.", "The magnetic orders were compared without spin–orbit coupling, which is strong on Rh, and can change which is lowest.", "r²SCAN can choose the wrong magnetic order, or give one to a crystal that really has none."], "caution": "Some of these results are doubtful; see the notes after them.", "structure": {"cell": {"a": 5.322, "b": 9.347, "c": 5.134, "beta": 108.28}, "sites": [["Li", "2a", 0, 0, 0], ["Li", "2a", 0, 0.2841, 0], ["Li", "2a", 0, 0.6765, 0], ["Li", "2b", 0, 0.8122, 0.5], ["Pb", "2b", 0, 0.4838, 0.5], ["Rh", "2b", 0, 0.1499, 0.5], ["O", "4c", 0.2217, 0.0031, 0.7345], ["O", "4c", 0.2413, 0.1499, 0.2612], ["O", "4c", 0.2253, 0.305, 0.7356]], "relaxed_in": "r²SCAN", "starting_structure": "a calculated one from the Open Quantum Materials Database"}, "values": {"refractive_index_at_589_nm": null, "onset_of_direct_absorption_at_1_per_μm_eV": null}, "ground_state": {"method": "r²SCAN", "program": "dft", "energy_above_hull_meV_per_atom": 8, "magnetic_order": "ferromagnetic", "kind_of_order_is_decided_in_this_method": false}, "notes_on_the_results": {"notes": ["The unshifted direct gap is under 0.15 eV. The dipoles grow as one over that gap, and a shift doesn't shrink them, so the absorption near the edge can be far too high. So none of the figures in these notes is given as a value.", "Optical spectrum by independent particles, in the DFT code with r²SCAN, without excitons, local fields, phonons or spin–orbit coupling. Every transition is moved up by 1.48 eV, which makes the least direct gap 1.60 eV, as in HSE06. The band gap in HSE06 is 1.51 eV, and without phonons nothing is absorbed between the two.", "The transition across r²SCAN's least direct gap, at a point near k = (0.42, 0, −0.51), is weak: its Kane energy 2|p|²/m is 0.04 eV, as a mean over polarisations. No transition at that point up to 3.0 eV higher has a mean Kane energy of 1 eV. But absorption is strong just above that gap, from transitions at other k-points, so this one doesn't describe the edge, which is given no Kane energy.", "Averaged over polarisations, absorption reaches 1 per μm (10⁴ cm⁻¹) at 1.60 eV, which is 0.10 eV above the band gap of 1.51 eV, and 10 per μm at 1.65 eV. At 589 nm (2.10 eV) it is 13 per μm.", "The polarisations' onsets lie close together: their spread, from where one reaches 1 per μm to where all do, is 0.04 eV.", "Up to 9 eV, the mean ε₂, smoothed by 0.1 eV, has peaks of 8.0 at 2.2 eV, 1.7 at 3.3 eV, 3.6 at 4.3 eV and 8.1 at 6.7 eV.", "With the ions held, the mean permittivity is 6.33 in the static limit, for a long-wave index of 2.52 and a birefringence of 0.631. At 589 nm the mean refractive index is 2.88 (1.07 at 8° from a, 2.04 nearly perpendicular to the ab plane and 4.55 along b), with a birefringence of 3.476. That photon's energy lies above the direct gap, so the index there is the real part of a complex one, and can change fast with the wavelength. The mean index doesn't rise from 656 nm to 486, where it is 3.18 and 1.05, so it has no Abbe number.", "Sunlight (AM1.5G) offers 28.8 mA/cm² above the band gap of 1.51 eV, of which a film 500 nm thick on a mirror, with no reflection at its front, absorbs 22.9 by direct transitions. With only the radiative loss of a perfect absorber with that gap, the film's efficiency would be 25.4%.", "The shift exceeds the gap that it corrects, so the strength of the absorption near the edge is uncertain. In a magnet one shift for all transitions is crude, and those within an ion's own shell, which colour many such crystals, are missing. With Pb, spin–orbit coupling could lower the edge by anything from almost nothing to about 1.2 eV, and no value from this spectrum is corrected for that. If p, d or f levels of Pb form a band edge, spin–orbit coupling mixes them, which can brighten a weak or forbidden transition, though not one that parity forbids.", "HSE06 can hold up moments and open a false gap in a compound of a 4d or 5d metal that is really a metal, as many ruthenates and molybdates are.", "The remaining notes are on the crystal's structure and ground state.", "The magnetic order is undecided, since the lowest states are too close to rank with confidence.", "The gap depends on the order: in r²SCAN and on the same k-points, another state, with opposed spins and no net moment, has a gap that is 0.14 eV wider.", "Without a U, the gap in r²SCAN of a compound with moments on an open d shell can be several times too narrow."]}, "run_times": {"this_property": ["HSE06 single point with band energies (12 atoms, 4×4×4 k-mesh, bands at 2 k-points, spin-polarised): 23 s on 16 vCPUs (AMD EPYC).", "r²SCAN single point with independent-particle optics (12 atoms, 384 k-points, 75 bands, k·p interpolation between the k-points, spin-polarised): 87 s on 16 vCPUs (Intel Xeon).", "r²SCAN single point with independent-particle optics (12 atoms, 384 k-points, 1 k-point for the optics, 20 empty bands, spin-polarised): 79 s on 16 vCPUs (Intel Xeon).", "Together these used 50 vCPU-minutes."]}}